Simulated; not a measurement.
{"formula": "Zr6NbRh5", "space_group": "Immm", "property": "electric field gradients and quadrupole couplings", "method": {"name": "r²SCAN", "program": "dft", "known_error": "In our tests on 74 crystals, 83 quadrupole couplings of various elements lay typically 10% from the measured ones, and within 25% four times in five, though small ones can be far off."}, "notes": ["The gradients are for atoms at rest. Vzz is the tensor's principal value of largest size. A coupling is the size of eQVzz/h, for the isotope's tabulated quadrupole moment Q (Stone, IAEA, INDC(NDS)-0833, 2021). A site's number counts its element's sites in the structure's order."], "caution": "Some of these results are doubtful; see the notes after them.", "structure": {"cell": {"a": 4.635, "b": 6.692, "c": 13.854}, "sites": [["Zr", "4g", 0, 0.2516, 0], ["Zr", "8l", 0, 0.2495, 0.3327], ["Nb", "2b", 0, 0.5, 0.5], ["Rh", "2c", 0.5, 0.5, 0], ["Rh", "4i", 0, 0, 0.168], ["Rh", "4j", 0.5, 0, 0.3313]], "relaxed_in": "r²SCAN", "starting_structure": "a calculated one from the Alexandria database"}, "values": {"sites": {"Zr1": {"Vzz_1e21_V_per_m2": -0.79, "asymmetry": 0.97, "isotope": "91Zr", "quadrupole_coupling_size_MHz": 3.37, "highest_NQR_line_MHz": 0.897}, "Zr2": {"Vzz_1e21_V_per_m2": -1.32, "asymmetry": 0.11, "isotope": "91Zr", "quadrupole_coupling_size_MHz": 5.63, "highest_NQR_line_MHz": 1.69}, "Nb": {"Vzz_1e21_V_per_m2": 0.49, "asymmetry": 0.14, "Vzz_axis": "along a", "isotope": "93Nb", "quadrupole_coupling_size_MHz": 3.77, "highest_NQR_line_MHz": 0.628}, "Rh1": {"Vzz_1e21_V_per_m2": -7.47, "asymmetry": 0.03}, "Rh2": {"Vzz_1e21_V_per_m2": 3.63, "asymmetry": 0.23}, "Rh3": {"Vzz_1e21_V_per_m2": -0.46, "asymmetry": 0.27}}}, "ground_state": {"method": "r²SCAN", "program": "dft", "energy_above_hull_meV_per_atom": 41, "magnetic_order": "none"}, "notes_on_the_results": {"notes": ["By Löwdin's projections, Nb's d orbitals hold 4.75 electrons, and dxy + dx²−y² − (dxz + dyz)/2 − dz² is +0.01, with z along the axis of Vzz. These counts move charge from anions to cations, so they compare only between sites with like neighbours, and to about 0.03 electron. A positive imbalance makes Vzz more positive, but uneven p orbitals, which aren't counted, often outweigh it.", "At Zr1, Zr2, Rh1, Rh2 and Rh3, a coarser mesh of k-points may change the gradient by up to a quarter, or by 0.04 × 10²¹ V/m² where it is small.", "Where the asymmetry is near 1, Vzz's sign and axis say little."]}, "run_times": {"this_property": ["r²SCAN single point with electric field gradients, 2 runs (12 atoms): 11 s (432 k-points) and 18 s (960 k-points) on 16 vCPUs (AMD EPYC).", "r²SCAN single point (12 atoms, 432 k-points): 18 s on 16 vCPUs (AMD EPYC).", "Together these used 13 vCPU-minutes."]}}